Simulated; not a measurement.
{"formula": "Sr2Sc2Sn2O", "space_group": "I4/mmm", "property": "Bader charges", "method": {"name": "r²SCAN, with Bader's analysis of the density", "program": "our DFT code", "known_error": "In our tests on over 100 crystals, our DFT code's and VASP's mean charges of an element differed by 0.01 e in the median, and by about 0.3 e at most, in perchlorates, where our DFT code's match a calculation with all the electrons."}, "notes": ["A Bader charge is not an oxidation state: in a salt it's usually smaller, and in an alloy it also counts how the atoms share the space.", "Our own script averages the atoms' charges, and gives any maximum of the density on a bond between two like atoms of a non-metal or metalloid to those atoms.", "Electrons between the atoms, as in an electride, count as an atom's unless the density has a maximum there.", "The values leave out spin–orbit coupling."], "caution": "The crystal's structure or ground state is in some doubt; see the notes after the results.", "values": {"mean_charges_e": {"Sr": 1.35, "Sc": 1.58, "Sn": -2.17, "O": -1.52}, "mean_basin_volumes_Å3": {"Sr": 21.1, "Sc": 12.1, "Sn": 47.8, "O": 14.9}}, "structure": {"cell": {"a": 4.55, "c": 17.081}, "sites": [["Sr", "4e", 0, 0, 0.1682], ["Sc", "4c", 0, 0.5, 0], ["Sn", "4e", 0, 0, 0.3793], ["O", "2a", 0, 0, 0]], "relaxed_in": "r²SCAN", "starting_structure": "a calculated one from the Alexandria database"}, "ground_state": {"method": "r²SCAN", "program": "our DFT code", "energy_above_hull_meV_per_atom": 0, "magnetic_order": "none"}, "notes_on_the_results": {"notes": ["The remaining notes are on the crystal's structure and ground state.", "The ground state's bands, in r²SCAN, touch or overlap only slightly, and that functional can close a real gap."]}, "run_times": {"this_property": ["Our DFT code, r²SCAN single point with Bader charges (7 atoms, 512 k-points): 17 s on 4 vCPUs (AMD EPYC)."]}}